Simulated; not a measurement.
{"formula": "MgNi7P2", "space_group": "I4/mmm", "property": "electric field gradients and quadrupole couplings", "method": {"name": "r²SCAN", "program": "our DFT code", "known_error": "In our tests on 74 crystals, 83 quadrupole couplings of various elements lay typically 10% from the measured ones, and within 25% four times in five, though small ones can be far off."}, "notes": ["The gradients are for atoms at rest. Vzz is the tensor's principal value of largest size. A coupling is the size of eQVzz/h, for the isotope's tabulated quadrupole moment Q (Stone, IAEA, INDC(NDS)-0833, 2021). A site's number counts its element's sites in the structure's order."], "caution": "Some of these results are doubtful; see the notes after them.", "values": {"sites": {"Mg": {"Vzz_1e21_V_per_m2": -0.1, "asymmetry": 0.0, "Vzz_axis": "along c", "isotope": "25Mg", "quadrupole_coupling_size_MHz": 0.49, "highest_NQR_line_MHz": 0.147}, "Ni1": {"Vzz_1e21_V_per_m2": -1.17, "asymmetry": 0.0, "isotope": "61Ni", "quadrupole_coupling_size_MHz": 4.58, "highest_NQR_line_MHz": 2.29}, "Ni2": {"Vzz_1e21_V_per_m2": -0.75, "asymmetry": 0.0, "isotope": "61Ni", "quadrupole_coupling_size_MHz": 2.95, "highest_NQR_line_MHz": 1.48}, "Ni3": {"Vzz_1e21_V_per_m2": 0.94, "asymmetry": 0.57, "isotope": "61Ni", "quadrupole_coupling_size_MHz": 3.67, "highest_NQR_line_MHz": 1.93}, "P": {"Vzz_1e21_V_per_m2": 0.89, "asymmetry": 0.0}}}, "structure": {"cell": {"a": 3.624, "c": 17.787}, "sites": [["Mg", "2a", 0, 0, 0], ["Ni", "2b", 0, 0, 0.5], ["Ni", "4d", 0, 0.5, 0.25], ["Ni", "8g", 0, 0.5, 0.1045], ["P", "4e", 0, 0, 0.3274]], "relaxed_in": "r²SCAN", "starting_structure": "a calculated one from the Alexandria database"}, "ground_state": {"method": "r²SCAN", "program": "our DFT code", "energy_above_hull_meV_per_atom": 83, "magnetic_order": "none"}, "notes_on_the_results": {"notes": ["The gradient at Ni1, Ni2 and Ni3 is less sure than the known error says. In our repeats of gradients over 0.3 × 10²¹ V/m² that passed our other checks, our DFT code's and VASP's sizes differed by over a quarter at 17 of 48 sites of Ni and 12 of 44 of Ir, against 4% of all others.", "At Ni1, Ni2, Ni3 and P, a coarser mesh of k-points may change the gradient by up to a quarter, or by 0.04 × 10²¹ V/m² where it is small."]}, "run_times": {"this_property": ["Our DFT code, r²SCAN single point with electric field gradients (10 atoms, 3,456 k-points): 51 s on 16 vCPUs (Intel Xeon).", "Our DFT code, r²SCAN single point with electric field gradients (10 atoms, 1,600 k-points): 61 s on 4 vCPUs (Intel Xeon).", "Together these used 18 vCPU-minutes."]}}